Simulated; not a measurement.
{"material": "ZrSSe (Se–Zr–S from the bottom) on ZrSe₂, parallel", "series": ["One layer on ZrSe₂, parallel, on a common lattice: the upper layer changes", "ZrSSe (Se–Zr–S from the bottom) on one layer, parallel, on a common lattice: the lower layer changes"], "method": "Plane-wave PAW DFT in VASP, with static nuclei and a dipole correction, for a free-standing stack. It's relaxed in r²SCAN+rVV10 at 380 eV and 12×12 k-points, and again in each of rev-vdW-DF2, optB86b-vdW and LDA, on that method's own lattice. The layers are strained to one lattice, at which their tensions cancel, so there is no moiré. HSE06-D3(BJ) gives single points on the r²SCAN+rVV10 structures, at 350 eV and 9×9 k-points. Levels are generalised Kohn–Sham ones, on the mesh and the lines of symmetry, or for HSE06 on its mesh and at the main method's edges and valleys. Spin–orbit coupling is left out unless it's named, and starts with spin were tried in r²SCAN+rVV10. Each layer's type of structure is assumed, and it may never have been made in that form. The whole upper layer is shifted along the cell's long diagonal, and at each shift only its mean place in the plane is held. Each stacking keeps its symmetry, which in the hollows is threefold. Barriers and stresses are read from a Fourier series through those energies and slopes. Real bilayers switch by moving their walls, so the barrier gives no coercive field. Where a gap is closed, or so small that the smearing lets charge cross it, those k-points are too few. So unless a doubt says otherwise, the levels there, and any step and moved electrons, are from single points with 30×30 k-points and a smearing of 0.01 eV. Two hollows whose steps are subtracted share those settings. A stacking's energy is also from those points if both it and the first hollow have one. The structures, modes, binding energies, sliding curves and barriers keep the usual settings. The FFT grids are set by hand, so that compared runs share them, and VASP warns wherever one is under its accurate size.", "definitions": "In the eclipsed stacking the facing anions lie over each other, and the hollow ones are a third and two thirds of the cell's long diagonal from it. A stacking's letters are its planes' sites from the bottom, with capitals for the anions and a space between layers. Two layers are parallel if the sites run the same way from the first plane of each to its second. The binding energy is against the layers alone on the same lattice, per area of one interface, and a spacing is between the facing planes of atoms. The potential's step is the electrostatic potential in the vacuum above less that below, and so is positive where the dipole points up. An electron's vacuum level is that much higher below than above. The polarisation is the dipole per area, which is ε₀ times the step. The moved electrons are those that cross the middle of a gap as the layers are put together.", "known_errors": ["Against measurements, r²SCAN+rVV10's mean absolute error, as a share of their mean, is 16% for the steps of BN's and four dichalcogenides' parallel stacks of 2 to 6 layers (chiefly Wang et al., arXiv:2108.07659, and Cao et al., arXiv:2407.20303; 14 values, mostly too low; 18% in changes between like cases, with 13 of 16 the right way; mark met); 2.8% for a BN bilayer's steps up to 1.7 GPa (arXiv:2609.30491; 5 values, mostly too high; 13% in changes between like cases, with 10 of 10 the right way; mark met); 6% for the splittings at K between the layers of WSe₂ (2 values; 36% in changes between like cases, with 1 of 1 the right way; mark met); 7% for bilayers' shear modes (10 values, mostly too low; 29% in changes between like cases, with 4 of 4 the right way; mark met); 6% for their breathing modes (7 values, mostly too low; 48% in changes between like cases, with 5 of 5 the right way; mark met); 51% for a shear wall's width in WS₂ (Weston et al., arXiv:1911.12664, who don't define it; 1 value, too high; mark missed); 0.3% for hexagonal layers' lattice constants, against their bulk crystals' (11 values, mostly too high; 2.2% in changes between like cases, with 53 of 53 the right way; mark met); 1.6% for the distances between layers' middles, against their bulk crystals' (13 values, mostly too high; 3.4% in changes between like cases, with 67 of 67 the right way; mark met). The marks are our own, and were set beforehand.", "Barriers and binding energies weren't checked against measurements. In an early sample of these bilayers, the bridge's energy differs from the RPA's by 6% (40 cases, and 30% at worst) in r²SCAN+rVV10, and by 77% (40 cases, mostly above, and 124% at worst) in HSE06-D3(BJ). Neither the RPA nor HSE06-D3(BJ) has its own spacings, on which that energy depends steeply.", "The LDA has no long-range dispersion. Its binding energies in an early sample of bilayers differ from r²SCAN+rVV10's by 34% (144 cases, mostly below, and 50% at worst).", "In an early sample, Quantum ESPRESSO differs from VASP by 7% (47 cases, mostly below, and at worst −9.9 against +1.9 mV) in the step, and 11% (56 cases, mostly below, and 18% at worst) in the bridge's energy. Each such percentage is the sum of the differences' sizes over the sum of the values'. A later case can differ by more than the sample's worst.", "A Janus layer's own step differs between the codes through Quantum ESPRESSO's potentials, which were made for PBE. In one MoSSe layer its step is 11% under VASP's with PseudoDojo's and 5% over with SG15's, while harder potentials move VASP's by under 2%.", "Band edges and gaps weren't checked against measurements. These methods' gaps, HSE06's included, are usually under a free layer's quasiparticle gap."], "doubts": ["Some of these results are doubtful; see the notes after them."], "layers_from_the_bottom": [{"layer": "ZrSe₂", "structure": "octahedral (T)", "r²SCAN+rVV10": {"own_lattice_constant_A": 3.791, "strain_percent": -0.8, "size_of_its_own_step_V": 0.0}}, {"layer": "ZrSSe (Se–Zr–S from the bottom)", "structure": "octahedral (T)", "r²SCAN+rVV10": {"own_lattice_constant_A": 3.733, "strain_percent": 0.75, "size_of_its_own_step_V": 0.086}}], "symmetry": "The two hollow stackings aren't related by symmetry, so they can differ in energy, and their dipoles needn't be opposite.", "lattice_constant_A": {"r²SCAN+rVV10": 3.761, "rev-vdW-DF2": 3.74, "optB86b-vdW": 3.735, "LDA": 3.682}, "binding_energy_in_the_lower_hollow_meV_per_A2": {"r²SCAN+rVV10": 17.8, "LDA": 15.37}, "stackings": {"first hollow": {"sites": "AbC AbC", "spacing_A": {"r²SCAN+rVV10": 3.078, "rev-vdW-DF2": 2.963, "optB86b-vdW": 2.97, "LDA": 2.792}, "potential's_step_mV": {"r²SCAN+rVV10": 82.2, "rev-vdW-DF2": 52.2, "optB86b-vdW": 45.8, "LDA": 71.7, "HSE06-D3(BJ)": 77.2}, "upward_force_left_on_the_upper_layer_eV_per_A_per_cell": {"HSE06-D3(BJ)": -0.138}, "electrons_moved_up_1e12_per_cm2": {"r²SCAN+rVV10": [0.19]}, "shear_mode_of_rigid_layers_per_cm": {"r²SCAN+rVV10": 18.1, "optB86b-vdW": 19.6, "LDA": 22.4}, "breathing_mode_of_rigid_layers_per_cm": {"r²SCAN+rVV10": 33.6, "rev-vdW-DF2": 35.8, "optB86b-vdW": 35.4, "LDA": 41.1}, "gap_eV": {"r²SCAN+rVV10": 0.706, "LDA": 0.123, "HSE06": 1.064}, "valence_and_conduction_edges_against_the_vacuum_above_eV": {"r²SCAN+rVV10": [-5.853, -5.147], "LDA": [-5.551, -5.428], "HSE06": [-6.044, -4.98]}, "their_places": {"r²SCAN+rVV10": ["Γ, with 99% and 1% on the layers from the bottom", "M, with 56% and 44% on the layers from the bottom"], "rev-vdW-DF2 with spin–orbit coupling": ["Γ, with 98% and 2% on the layers from the bottom", "M, with 55% and 45% on the layers from the bottom"], "HSE06": ["Γ, with 99% and 1% on the layers from the bottom", "M, with 69% and 31% on the layers from the bottom"]}}, "second hollow": {"sites": "AbC BcA", "energy_over_the_first_hollow_meV_per_cell": {"r²SCAN+rVV10": 27.06, "LDA": 55.88, "HSE06-D3(BJ)": 46.17}, "spacing_A": {"r²SCAN+rVV10": 3.246, "rev-vdW-DF2": 3.161, "optB86b-vdW": 3.167, "LDA": 3.04}, "potential's_step_mV": {"r²SCAN+rVV10": 81.9, "rev-vdW-DF2": 50.6, "optB86b-vdW": 44.0, "LDA": 70.2, "HSE06-D3(BJ)": 77.0}, "upward_force_left_on_the_upper_layer_eV_per_A_per_cell": {"HSE06-D3(BJ)": -0.125}, "electrons_moved_up_1e12_per_cm2": {"r²SCAN+rVV10": [0.17]}, "shear_mode_of_rigid_layers_per_cm": {"r²SCAN+rVV10": 10.8, "optB86b-vdW": 10.2, "LDA": 7.9}, "breathing_mode_of_rigid_layers_per_cm": {"r²SCAN+rVV10": 31.5, "rev-vdW-DF2": 32.7, "optB86b-vdW": 32.5, "LDA": 34.1}, "gap_eV": {"r²SCAN+rVV10": 0.653, "LDA": 0.047, "HSE06": 1.006}, "valence_and_conduction_edges_against_the_vacuum_above_eV": {"r²SCAN+rVV10": [-5.837, -5.184], "LDA": [-5.52, -5.474], "HSE06": [-6.03, -5.024]}, "their_places": {"r²SCAN+rVV10": ["Γ, with 99% and 1% on the layers from the bottom", "M, with 54% and 46% on the layers from the bottom"], "rev-vdW-DF2 with spin–orbit coupling": ["Γ, with 99% and 1% on the layers from the bottom", "M, with 54% and 46% on the layers from the bottom"], "HSE06": ["Γ, with 99% and 1% on the layers from the bottom", "M, with 60% and 40% on the layers from the bottom"]}}, "bridge": {"sites": "midway between the hollows", "energy_over_the_first_hollow_meV_per_cell": {"r²SCAN+rVV10": 28.13, "LDA": 45.56, "HSE06-D3(BJ)": 46.69}, "spacing_A": {"r²SCAN+rVV10": 3.252, "LDA": 3.006}, "potential's_step_mV": {"r²SCAN+rVV10": 84.1, "LDA": 76.1, "HSE06-D3(BJ)": 78.9}, "upward_force_left_on_the_upper_layer_eV_per_A_per_cell": {"HSE06-D3(BJ)": -0.125}}, "eclipsed": {"sites": "AbC CaB", "energy_over_the_first_hollow_meV_per_cell": {"r²SCAN+rVV10": 84.64, "LDA": 96.37, "HSE06-D3(BJ)": 141.13}, "spacing_A": {"r²SCAN+rVV10": 3.702, "rev-vdW-DF2": 3.585, "optB86b-vdW": 3.587, "LDA": 3.452}, "potential's_step_mV": {"r²SCAN+rVV10": 93.1, "rev-vdW-DF2": 70.2, "optB86b-vdW": 63.4, "LDA": 96.9, "HSE06-D3(BJ)": 86.2}, "upward_force_left_on_the_upper_layer_eV_per_A_per_cell": {"HSE06-D3(BJ)": -0.11}}}, "sliding_between_the_hollows": {"change_in_the_step_from_the_first_to_the_second_mV": {"r²SCAN+rVV10": -0.3, "rev-vdW-DF2": -1.6, "optB86b-vdW": -1.8, "LDA": -1.5, "HSE06-D3(BJ)": -0.1}, "half_the_change_in_polarisation_pC_per_m": {"r²SCAN+rVV10": 0.001, "rev-vdW-DF2": 0.007, "optB86b-vdW": 0.008, "LDA": 0.006, "HSE06-D3(BJ)": 0.001}, "methods_agree_on_that_change's_sign": "too small to tell in some", "methods_agree_on_the_lower_hollow": "yes", "barrier_from_the_lower_hollow_meV_per_cell": {"r²SCAN+rVV10": 30.88, "LDA": 56.45}, "barrier_from_the_lower_hollow_meV_per_A2": {"r²SCAN+rVV10": 2.52, "LDA": 4.807}, "barrier_from_the_higher_hollow_meV_per_cell": {"r²SCAN+rVV10": 3.81, "LDA": 0.6}, "largest_shear_stress_out_of_the_lower_hollow_MPa": {"r²SCAN+rVV10": 470.0, "LDA": 784.0}}, "r²SCAN+rVV10_along_the_long_diagonal": {"shift_from_the_eclipsed_stacking_A": [0.0, 1.086, 2.172, 2.714, 3.257, 3.8, 4.343, 5.429], "energy_meV_per_cell": [84.64, 54.8, 0.0, 13.16, 28.13, 30.38, 27.06, 59.04], "spacing_A": [3.702, 3.443, 3.078, 3.154, 3.252, 3.269, 3.246, 3.478], "potential's_step_mV": [93.1, 88.3, 82.2, 82.7, 84.1, 82.6, 81.9, 87.8]}, "r²SCAN+rVV10_structure_in_the_first_hollow": {"cell_A": [[3.2573, -1.8806, 0.0], [3.2573, 1.8806, 0.0], [0.0, 0.0, 24.0]], "fractional_positions": {"Se": "0.0000 0.0000 0.3078; 0.6667 0.6667 0.4397; 0.0000 0.0000 0.5679", "Zr": "0.3333 0.3333 0.3737; 0.3333 0.3333 0.6349", "S": "0.6667 0.6667 0.6922"}}, "notes_on_the_results": {"doubts": ["In rev-vdW-DF2 with spin–orbit coupling and LDA the gap in the first hollow is under 0.15 eV, or closed (bands that overlap can show as a negative gap, or as a small positive one). So small a gap is rough, since the k-mesh and the smearing can move it by a few hundredths of an eV or more.", "In rev-vdW-DF2 with spin–orbit coupling and LDA the gap in the second hollow is under 0.15 eV, or closed (bands that overlap can show as a negative gap, or as a small positive one). So small a gap is rough, since the k-mesh and the smearing can move it by a few hundredths of an eV or more."]}, "run_times": ["r²SCAN+rVV10 relaxation in VASP, 15 runs (3 to 6 atoms): 46 to 413 s each on 8 vCPUs (AMD EPYC, Intel Xeon).", "r²SCAN+rVV10 relaxation in VASP, 6 runs (6 atoms): 329 to 733 s each on 16 vCPUs (AMD EPYC, Intel Xeon).", "r²SCAN+rVV10 single point and bands in VASP, 2 runs (6 atoms): 134 to 166 s each on 16 vCPUs (AMD EPYC, Intel Xeon).", "r²SCAN+rVV10 single points in VASP, 2 runs (6 atoms): 361 to 489 s each on 8 vCPUs (AMD EPYC).", "rev-vdW-DF2 relaxation in VASP, 18 runs (3 to 6 atoms): 30 to 530 s each on 8 vCPUs (AMD EPYC, Intel Xeon).", "rev-vdW-DF2 single point and bands in VASP, 2 runs (6 atoms): 124 to 149 s each on 8 vCPUs (AMD EPYC).", "rev-vdW-DF2 single point and bands with spin–orbit coupling in VASP, 2 runs (6 atoms): 262 to 602 s each on 16 vCPUs (AMD EPYC, Intel Xeon).", "rev-vdW-DF2 single points in VASP, 2 runs (6 atoms): 220 to 325 s each on 8 vCPUs (AMD EPYC).", "rev-vdW-DF2 single point and bands with spin–orbit coupling in VASP (6 atoms): 1,457 s on 32 vCPUs (Intel Xeon).", "optB86b-vdW relaxation in VASP, 18 runs (3 to 6 atoms): 25 to 795 s each on 8 vCPUs (AMD EPYC, Intel Xeon).", "optB86b-vdW single point and bands in VASP, 2 runs (6 atoms): 107 to 136 s each on 8 vCPUs (AMD EPYC).", "optB86b-vdW single points in VASP, 2 runs (6 atoms): 327 to 345 s each on 8 vCPUs (AMD EPYC).", "LDA relaxation in VASP, 18 runs (3 to 6 atoms): 21 to 513 s each on 8 vCPUs (AMD EPYC, Intel Xeon).", "LDA single points in VASP (6 atoms): 70 s on 16 vCPUs (AMD EPYC).", "LDA single point and bands in VASP, 2 runs (6 atoms): 102 to 119 s each on 8 vCPUs (AMD EPYC).", "LDA single point and bands in VASP, 2 runs (6 atoms): 59 to 177 s each on 32 vCPUs (AMD EPYC).", "LDA single points in VASP, 2 runs (6 atoms): 196 to 275 s each on 8 vCPUs (AMD EPYC).", "LDA single points in VASP (6 atoms): 84 s on 32 vCPUs (AMD EPYC).", "HSE06-D3(BJ) single point in VASP, 4 runs (6 atoms): 1,143 to 1,960 s each on 32 vCPUs (AMD EPYC).", "r²SCAN+rVV10 single points with spin in VASP, 2 runs (6 atoms): 404 to 534 s each on 8 vCPUs (AMD EPYC).", "r²SCAN+rVV10 single points of the layers, together and alone, in VASP, 2 runs (6 atoms): 174 to 283 s each on 8 vCPUs (AMD EPYC, Intel Xeon)."]}